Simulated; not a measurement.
{"formula": "LaAg2Zn", "space_group": "Cmcm", "property": "relaxed structure and formation energy", "method": {"name": "r²SCAN", "program": "dft", "known_error": "On alloys and other crystals with few anions or none in our tests, it missed measured formation enthalpies by 0.05 eV per atom and volumes by 1.5% on average. Its competing phases and elements may have used any of our builds. Put on one zero, their energies agreed within 0.13 meV per atom in nine of ten, but about one magnetic run in fifty ended in another state."}, "notes": ["A learned potential took the relaxation's first steps, and DFT finished it. No distortion of lower symmetry was looked for, except any that an order of spins or orbitals brings, so the crystal may be unstable against one.", "The hull is built from a list of measured and predicted phases of these elements, in the same method. Most of those were relaxed by a learned potential and then loosely by DFT, which in a few left the potential's cell as it was.", "In our tests the cohesive energies of 22 transition metals missed by 0.4 eV per atom on average, and a compound carries its elements' errors in proportion.", "The states at the Fermi level are averaged over about 0.1 eV.", "A label such as Ag1 counts that element's sites, in the structure's order.", "The formation energy is relative to double hcp La, fcc Ag and hcp Zn."], "values": {"formation_energy_eV_per_atom": -0.266, "energy_above_hull_meV_per_atom": 40, "cohesive_energy_eV_per_atom": 3.05, "band_gap_eV": 0.0, "states_at_fermi_level_per_eV_per_atom": 0.68, "unenhanced_sommerfeld_coefficient_mJ_per_K2_per_mol_of_atoms": 1.59, "density_g_per_cm3": 7.77, "volume_Å3_per_atom": 22.45, "magnetic_order": "none", "dimensions_of_bonding": 3, "is_polar": false, "nearest_neighbours_Å": {"Ag–Zn": 2.62, "La–Zn": 3.28}, "neighbours": {"La": "4 Zn at 3.28 Å, 10 Ag at 3.30 to 3.73 Å and 2 La at 4.01 Å", "Ag1": "1 Zn at 2.63 Å, 2 Ag at 2.73 Å and 6 La (4 at 3.30 and 2 at 3.51 Å)", "Ag2": "4 Zn (2 at 2.62 and 2 at 2.68 Å), 4 Ag at 3.03 Å and 2 La at 3.40 Å", "Zn": "5 Ag (2 at 2.62, 1 at 2.63 and 2 at 2.68 Å) and 4 La at 3.28 Å"}, "lowest_mixture_of_other_formulas": [{"formula": "La14Ag51", "space_group": "P-6", "share_of_atoms": 0.503, "formation_energy_eV_per_atom": -0.253, "structure_is_from": "the Materials Project"}, {"formula": "LaAgZn", "space_group": "Imm2", "share_of_atoms": 0.317, "formation_energy_eV_per_atom": -0.352, "structure_is_by_analogy": true}, {"formula": "LaZn4", "space_group": "Cmcm", "share_of_atoms": 0.18, "formation_energy_eV_per_atom": -0.372, "structure_is_from": "the Materials Project"}], "energy_above_that_mixture_meV_per_atom": 40}, "structure": {"cell": {"a": 4.008, "b": 19.862, "c": 4.512}, "sites": [["La", "4c", 0, 0.1063, 0.25], ["Ag", "4c", 0, 0.4612, 0.25], ["Ag", "4c", 0, 0.7443, 0.25], ["Zn", "4c", 0, 0.329, 0.25]], "relaxed_in": "r²SCAN", "before_relaxation": {"source": "a calculated one from the Alexandria database", "space_group": "Cmcm", "cell": {"a": 3.892, "b": 20.299, "c": 4.607}, "sites": [["La", "4c", 0, 0.1042, 0.25], ["Ag", "4c", 0, 0.4619, 0.25], ["Ag", "4c", 0, 0.7412, 0.25], ["Zn", "4c", 0, 0.3309, 0.25]]}}, "notes_on_the_results": {"notes": ["Another structure of this formula, one built by analogy in space group Fm-3m, lies 106 meV per atom above the crystal.", "No lower state came from starting with parallel or opposed spins."]}, "run_times": {"relaxation_and_ground_state": ["The learned potential PET-MAD, first guess at the structure, which DFT may not use (8 atoms): 13 s on 4 vCPUs (AMD EPYC).", "r²SCAN single point, 9 runs (8 atoms): from 12 s (216 k-points, light settings) to 46 s (216 k-points, spin-polarised, light settings) on 4 vCPUs, summing to 3.4 min.", "r²SCAN single point, 4 runs (16 atoms, spin-polarised, light settings): from 14 s (100 k-points) to 52 s (144 k-points) on 16 vCPUs, summing to 95 s.", "r²SCAN relaxation, 2 runs (8 atoms): 15 s (280 k-points, 6 steps) and 15 s (560 k-points, 5 steps) on 16 vCPUs (AMD EPYC).", "r²SCAN single point with band energies (8 atoms, 240 k-points, bands at 236 k-points): 12 s on 16 vCPUs (AMD EPYC).", "Together these used 51 vCPU-minutes."]}}